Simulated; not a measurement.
{"material": "amorphous Hf₅₇La₄₃ oxynitride with 39% N", "nominal_atomic_percent": {"Hf": 22.86, "La": 17.24, "N": 23.36, "O": 36.54}, "how_its_cells_were_made": "The learned potential PET-MAD-S 1.6 cooled 6 melts of about 100 atoms (starting temperature 4500 K) at 98 to 99 K/ps, with its pressure corrected to DFT's, to 45% of their starting temperature, and then to 300 K in a few ps. VASP, in r²SCAN+rVV10 without spin, then relaxed each glass's atoms and volume at 0 K. Springs kept the hot anions from pairing. So fast a quench leaves more disorder than a real glass has, and the composition may really crystallise or unmix.", "cell": "Number 2 of 6. One cell's values scatter about the glass's.", "atoms_in_the_cell": {"Hf": 23, "La": 18, "N": 24, "O": 37}, "structure": {"method": "A learned potential's quench, last relaxed in r²SCAN+rVV10 by our DFT code.", "cubic_cell_side_angstrom": 11.7, "positions_angstrom": {"Hf": [[0.89, 9.26, 3.47], [8.54, 7.49, 1.17], [11.65, 5.56, 2.14], [4.36, 8.47, 4.66], [11.12, 2.57, 1.46], [2.65, 3.34, 3.71], [2.76, 2.64, 6.74], [5.23, 9.57, 7.8], [9.83, 7.09, 4.73], [10.49, 9.97, 5.93], [1.66, 1.88, 9.24], [7.27, 6.99, 6.28], [7.99, 0.82, 8.21], [10.17, 11.18, 1.83], [2.94, 6.61, 1.8], [2.53, 8.55, 10.22], [11.01, 10.41, 9.39], [9.29, 4.19, 4.08], [10.33, 1.6, 10.22], [11.59, 8.5, 0.5], [1.44, 11.42, 0.43], [4.79, 9.67, 1.04], [8.23, 9.47, 7.92]], "La": [[9.61, 4.84, 11.09], [4.85, 0.69, 9.8], [5.46, 6.49, 11.04], [10.78, 3.85, 7.36], [1.62, 6.22, 5.17], [5.57, 4.74, 4.12], [4.08, 5.66, 7.68], [3.58, 3.0, 0.7], [7.45, 9.57, 3.28], [0.19, 1.32, 4.59], [10.87, 7.3, 8.34], [7.31, 3.98, 8.1], [4.24, 0.21, 3.61], [2.18, 10.65, 6.99], [8.3, 1.02, 4.83], [1.68, 5.14, 10.31], [7.82, 10.25, 11.1], [7.25, 1.99, 1.53]], "N": [[8.71, 7.41, 3.14], [9.03, 11.17, 6.75], [6.72, 8.6, 1.03], [8.76, 5.55, 5.6], [3.29, 4.28, 5.47], [10.05, 4.2, 2.19], [6.64, 10.85, 8.51], [0.41, 10.35, 1.87], [3.61, 5.33, 0.37], [3.54, 9.72, 8.89], [2.69, 3.68, 8.6], [0.89, 9.93, 10.82], [4.41, 2.95, 2.93], [11.69, 9.64, 7.62], [3.01, 0.95, 7.95], [9.25, 11.69, 9.73], [0.96, 7.59, 2.12], [9.09, 8.31, 6.32], [3.53, 8.27, 0.3], [9.47, 8.94, 9.41], [11.34, 0.79, 0.33], [6.6, 8.04, 7.89], [9.71, 9.28, 0.84], [1.89, 5.09, 2.88]], "O": [[9.7, 10.57, 3.84], [6.56, 1.98, 9.09], [0.49, 5.75, 7.14], [7.52, 3.37, 3.62], [0.67, 7.33, 10.4], [0.41, 4.24, 0.54], [7.51, 2.06, 6.61], [8.23, 11.6, 1.3], [0.14, 0.58, 9.05], [0.81, 2.4, 6.69], [3.32, 11.28, 1.48], [5.55, 10.84, 11.39], [6.33, 7.93, 4.84], [4.18, 6.84, 3.35], [1.15, 2.26, 2.62], [5.52, 2.14, 0.13], [2.48, 1.29, 10.95], [11.13, 5.6, 4.17], [11.55, 8.25, 4.91], [5.1, 9.73, 3.08], [7.73, 5.91, 0.13], [9.24, 2.53, 8.71], [10.09, 2.79, 5.22], [3.44, 7.48, 6.13], [0.04, 3.21, 9.67], [4.58, 10.13, 5.98], [3.24, 6.78, 9.52], [6.53, 0.43, 3.48], [2.62, 1.51, 4.89], [9.37, 2.62, 0.03], [2.69, 9.49, 4.1], [0.49, 10.82, 5.06], [10.14, 1.36, 2.84], [9.51, 5.38, 8.8], [10.5, 6.66, 0.65], [6.05, 5.33, 6.36], [5.75, 5.15, 9.25]]}}, "density": {"method": "The volume that VASP's r²SCAN+rVV10 gave after the learned potential's quench.", "known_error": "It was 4% from the measured density (root mean square) in 45 oxide glasses and dense films.", "g_per_cm3": 7.81}, "thermal_conductivity": {"method": "Calculated by the harmonic theory of Allen and Feldman, in r²SCAN+rVV10 without spin, by our plane-wave PAW DFT code. That relaxed the cell's atoms again at its volume, to 0.003 eV/Å, and found its force constants by perturbation theory, at 500 eV and Γ. They were interpolated to 4×4×4 wavevectors, with the long-ranged forces of the Born charges. A mode's diffusivity sums its couplings to the others by the heat flux, and we gave that sum's delta function a Gaussian's standard deviation of 0.9 meV, which is four spacings of the lower half of the modes. The modes have Bose–Einstein statistics, and the structure is frozen at every temperature. Anharmonicity, the long free paths of sound waves, any electrons' heat and a film's interfaces are left out.", "known_error": "It usually reads low, and it failed its check on films. For about 55 bulk oxide glasses at room temperature, it gave a median 0.8 of the measured value, and 0.65 to 1.1 for eight in ten. About a quarter of those were measured as diffusivities, which we multiplied by our own heat capacities. For 19 oxide and nitride films the median was 0.8 too, but that range was 0.5 to 1.6, and it predicted the changes between one laboratory's films no better than assuming none. In–Zn and In–Ga–Zn oxides read 0.45 to 0.75, and no oxide of Hf or Zr could be checked. Other temperatures are nearly unchecked, and the cold values can be much lower still, as Si₃N₄'s was at 100 K.", "at_300_k_w_per_m_k": 0.704, "along_x_y_and_z_at_300_k_w_per_m_k": [0.713, 0.722, 0.676], "by_temperature_w_per_m_k": {"100 K": 0.394, "150 K": 0.513, "200 K": 0.6, "250 K": 0.661, "300 K": 0.704, "400 K": 0.756, "500 K": 0.785, "600 K": 0.802}}, "dielectric_response": {"method": "Perturbation theory in r²SCAN+rVV10 by our DFT code, on a shifted 2×2×2 mesh, with the ions' part from the harmonic modes at Γ. One soft mode can dominate that part in a cell.", "known_error": "These weren't themselves checked against measurements. In 356 oxide cells both constants were a median 2% above those of a method in VASP, whose static constant erred by about 25% against measured oxides. That one was 1.6 to 1.8 times too high for five of nine films with much La or Zr, and only 0.4 to 0.6 of the four highest measured constants, those of Nb₂O₅, SrTa₂O₆, LaLuO₃ and a bismuth borate.", "electronic_dielectric_constant": 5.21, "static_dielectric_constant": 22.6, "mean_born_charges_e": {"Hf": 4.42, "La": 4.2, "N": -3.2, "O": -2.72}}, "run_times": ["r²SCAN+rVV10 relaxation, perturbation theory with a field and Allen–Feldman sums in our DFT code (102 atoms): 991 s on 16 vCPUs (AMD EPYC)."]}